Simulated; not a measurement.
{"formula": "BaMg4Ge3", "space_group": "P4/mmm", "property": "surface energy and work function", "of": {"face": "(0 0 1)", "termination": "half a plane of Ba, with Ge at 1.29 Å beneath it as cut"}, "method": {"name": "r²SCAN on a slab", "program": "dft", "known_error": "In our r²SCAN tests, work functions were 0.2 eV too low on average and up to 0.7 (37 faces of 16 crystals), and five elements' mean surface energies within 21% of measurement; compounds' are untested."}, "notes": ["The surface stress is rough: in our test on one face of a metal, it went from 0.8 to 1.9 N/m with the mesh and the thickness.", "The cut leaves half of one plane on each side, and a face that ends in a whole plane can have very different values.", "The cut breaks 18.7 Ba–Ge (3.52 Å), 18.7 Ba–Mg (3.62 Å) and 4.7 Ge–Ge (2.59 Å) bonds per nm², for the two new faces together.", "The slab is bare and stoichiometric. A learned potential (PET-OMat) chose its cut and starting positions, from which r²SCAN relaxed it. A reconstruction may have been missed, and no other thickness was tried."], "structure": {"cell": {"a": 4.63, "c": 8.735}, "sites": [["Ba", "1a", 0, 0, 0], ["Mg", "4i", 0, 0.5, 0.3192], ["Ge", "1b", 0, 0, 0.5], ["Ge", "2h", 0.5, 0.5, 0.1482]], "relaxed_in": "r²SCAN", "starting_structure": "a measured one from the Crystallography Open Database", "slab": {"atoms": 32, "thickness_A": 17.5, "surface_cell": {"a": 4.63, "b": 9.26, "gamma": 90.0}}}, "values": {"surface_energy_J_per_m2": 0.94, "work_function_eV": 2.75, "tensile_surface_stress_averaged_over_directions_N_per_m": 1.1, "outer_atoms_move_out_from_slab_middle_A": {"Ba": -0.02}}, "ground_state": {"method": "r²SCAN", "program": "dft", "energy_above_hull_meV_per_atom": 0, "magnetic_order": "none"}, "run_times": {"this_property": ["The learned potential PET-OMat, first guess at the structure, which DFT may not use (8 atoms): 9 s on 4 vCPUs (Intel Xeon).", "The learned potential PET-OMat, screening and relaxations of candidate slabs, 3 runs (at most 112 atoms): from 33 s (1 face) to 4.3 min (12 faces) on 16 vCPUs (AMD EPYC), summing to 5.7 min.", "r²SCAN relaxation in a fixed cell, 3 runs (cell with vacuum): from 35 s (24 atoms, 40 k-points, 4 steps) to 81 s (32 atoms, 32 k-points, 5 steps) on 16 vCPUs (AMD EPYC), summing to 2.7 min.", "r²SCAN single point, 4 runs: from 25 s (24 atoms, 84 k-points, cell with vacuum) to 69 s (32 atoms, 60 k-points, cell with vacuum) on 16 vCPUs (AMD EPYC), summing to 3.1 min.", "r²SCAN single point, 2 runs (8 atoms): 28 s (1,176 k-points) and 51 s (1,260 k-points) on 4 vCPUs (AMD EPYC).", "Together these used 3.2 vCPU-hours.", "These runs were for 3 cuts of its faces together."]}}